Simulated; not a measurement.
{"step": "CH2C(O)CHC(CH2)O* → CH2C(O)CHC(CH)O* + H*", "face": "Pt(111)", "about": "Part of a network of reactions for the thermal atomic layer deposition of Pt on itself. The slab was cut from the crystal at rev-vdW-DF2's lattice (a = 3.954 Å), and is 6.8 Å thick, with its lowest 50% of atoms held. In rev-vdW-DF2's tests of this slab with Cl, CO and an adatom, a finer k-mesh than the energies' moved an energy of adsorption by up to 0.02 eV (1.5%), a wider cell (where the site was the same) by 0.03 eV (1.7%), and more held layers by 0.04 eV (2.7%), where the percentages are of those energies' mean size.", "method": "Plane-wave PAW DFT in our DFT code. rev-vdW-DF2 made the structures and vibrations, from starts that learned potentials proposed, and r²SCAN+rVV10, optB88-vdW and RPBE are single points on those structures. optB88-vdW is close kin to rev-vdW-DF2, so their agreement shows little, and RPBE has no dispersion, so it binds large fragments too weakly. A star marks what is adsorbed. Each fragment is alone in its cell on a clean face, where a film that grows is crowded and rough. Energies are electronic, with no zero-point energy unless they say so. The slab is Pt76, with its lowest 38 atoms held, in a cell of 1.29 nm² by 25 Å, with a dipole correction. Its k-mesh is 2×2 shifted for structures and 3×3 shifted for energies, which are extrapolated from a Gaussian smearing of 0.2 eV. Each energy had a search for lower electronic states. rev-vdW-DF2's also tested for a magnet, and the other methods have spin only where it found one. Wavenumbers are with the slab held still, so by the reduced mass the stretch of a bond to one of its atoms is too low, by up to about half where that atom is much the lighter. Reactants and products are each at their lowest found, and apart, from runs that aren't among those timed here. Atoms count as bonded within 1.22 times the sum of their covalent radii plus 0.1 Å, and hollows of different stacking aren't told apart.", "search": "The learned potential PET-MAD began 18 scans and 40 guesses with the bonds half made, and refined the lowest, which it also tried at 24 other places. Another learned potential climbed from 32 copies of the lowest tops. DFT tried 2 of the lowest paths, and a lower one may exist. Moves between sites and conformers are taken to be faster than the step. One calculator jumped between all these structures, which is the likely cause of any warning on its trajectory's energy.", "known_errors": ["Against 15 barriers of small molecules on Ru, Rh, Ir and NiAl, derived from measurements (three are those of functionals that match molecular beams, one of them RPBE), the mean absolute error was 0.41 eV (46% of the mean size) in rev-vdW-DF2, 0.50 (55%) in r²SCAN+rVV10, 0.35 (39%) in optB88-vdW and 0.16 (18%) in RPBE. On average rev-vdW-DF2 put the 7 from the gas 0.56 eV (77%) too low, the 5 splittings on the surface 0.29 eV (31%) too low and the 3 recombinations 0.28 eV (22%) too high. In rev-vdW-DF2, 29 differences between them of over 0.2 eV (0.87 on average) were 58% off, and 86% had the right sign. So rev-vdW-DF2 missed our pass mark (0.2 eV and 25%, with differences under 50% off and 85% right in sign). RPBE met it. Trends between faces are barely tested. No measured case had a halogen, a precursor or a large ligand, or was on Mo or a silicide.", "A random 162 steps were searched again on PET-MAD alone, about three times as hard and from another seed. In rev-vdW-DF2 its top was over 0.1 eV lower (about 14% of a typical barrier) in 24, and that much higher in 11. Only 10 of the lower ones were converged saddles that lead to the products, and those were at most 0.5 eV lower.", "As a test of the program alone, VASP made r²SCAN+rVV10 single points on the same structures for 1099 steps of smaller fragments without spin. Its barriers differed from our DFT code's by a mean 0.004 eV (0.6% of their mean size), and by at most 0.03."], "outcome": "The top is a saddle that was converged on DFT's forces, with a negative curvature along its mode. DFT relaxations from its two sides gave the structures before and after it. Those could stop at 0.05 eV/Å, so either may be a shelf and no true minimum.", "top_above_the_reactants_eV": {"rev-vdW-DF2": 0.85, "r²SCAN+rVV10": 0.95, "optB88-vdW": 0.93, "RPBE": 0.68, "range": "0.27 eV, 32% of their mean size (0.10 eV without RPBE)"}, "reaction_energy_eV": {"rev-vdW-DF2": 0.14, "r²SCAN+rVV10": 0.17, "optB88-vdW": 0.23, "RPBE": -0.01, "range": "0.24 eV, 175% of their mean size (0.09 eV without RPBE)", "signs": "too near zero to tell"}, "rates": {"about": "By transition-state theory, at kT/h over the highest in free energy of the top and the two sides, with no tunnelling, diffusion or count of equivalent paths. Where two fragments meet, a constant is per site, and is to be multiplied by both coverages. The adsorbate's atoms vibrate harmonically on a rigid slab, with imaginary modes and those under 50 cm⁻¹ raised to that, which understates the entropy of what is loosely bound.", "°C": [200, 300, 400], "forward": {"rev-vdW-DF2_zero_point_change_to_the_top_eV": -0.15, "rev-vdW-DF2_prefactor_over_the_top_at_300_°C_per_s": "1.8e+13", "log10_rate_constant_per_s": {"rev-vdW-DF2": [5.7, 7.1, 8.0], "r²SCAN+rVV10": [4.7, 6.2, 7.4], "optB88-vdW": [4.9, 6.4, 7.5], "RPBE": [7.5, 8.6, 9.4], "range": [2.8, 2.4, 2.0], "range_without_RPBE": [1.0, 0.9, 0.6]}}, "backward": {"rev-vdW-DF2_zero_point_change_to_the_top_eV": 0.02, "rev-vdW-DF2_prefactor_over_the_top_at_300_°C_per_s": "8.4e+12", "log10_rate_constant_per_s": {"rev-vdW-DF2": [5.1, 6.5, 7.5], "r²SCAN+rVV10": [4.3, 5.9, 7.0], "optB88-vdW": [5.2, 6.6, 7.6], "RPBE": [5.3, 6.7, 7.7], "range": [1.0, 0.8, 0.7], "range_without_RPBE": [0.9, 0.7, 0.6]}}}, "in_rev-vdW-DF2": {"apart": {"CH2C(O)CHC(CH2)O*": "C to 1 Pt (×3); O to 1 Pt (×2)", "CH2C(O)CHC(CH)O*": "C to 2 Pt; C to 1 Pt (×2); O to 1 Pt", "H*": "H to 3 Pt"}, "along_the_path": {"before": {"eV_against_the_top_on_the_structures_mesh": -0.37, "parting_C9–H11_Å": 1.11, "bonded": "C to 1 Pt (×3); O to 1 Pt"}, "top": {"eV_against_the_top_on_the_structures_mesh": 0.0, "parting_C9–H11_Å": 1.53, "bonded": "C to 1 Pt (×2); O to 1 Pt; C to 2 Pt; H to 1 Pt"}, "after": {"eV_against_the_top_on_the_structures_mesh": -0.63, "parting_C9–H11_Å": 3.1, "bonded": "C to 1 Pt (×2); O to 1 Pt; C to 2 Pt; H to 3 Pt"}}, "at_the_top": {"bonds_to_the_slab_Å": {"C1–Pt(s)": [2.11], "O5–Pt(s)": [2.16], "C6–Pt(s)": [2.11], "C9–Pt(s)": [2.1, 2.17], "H11–Pt(s)": [1.63]}, "own_bonds_Å": {"C1–C4": 1.47, "C4–O5": 1.29, "C4–C6": 1.48, "C6–C8": 1.51, "C8–C9": 1.5, "C8–O12": 1.22}, "bader_charge_e": -0.29, "bader_charges_e": {"C1": -0.07, "C4": 0.77, "O5": -1.04, "C6": -0.09, "C8": 1.0, "C9": -0.18, "O12": -1.05}, "work_function_eV": {"clean": 5.95, "with_it": 5.84}, "d_band_centre_of_the_bonded_atoms_when_clean_eV": -2.18, "largest_move_of_a_slab_atom_Å": 0.15, "wavenumbers_cm-1": "734i 66 105 128 175 247 273 309 338 406 425 428 518 575 629 665 690 770 824 892 958 986 996 1011 1123 1157 1176 1291 1360 1412 1653 1941 2991 2995 3007 3071", "structure_Å": "C1 0.00 0.00 2.19; H2 -0.58 0.83 2.62; H3 1.03 -0.06 2.57; C4 -0.68 -1.30 2.18; O5 0.01 -2.39 2.16; C6 -2.16 -1.33 2.13; H7 -2.60 -0.41 2.54; C8 -2.93 -2.53 2.64; C9 -3.19 -3.70 1.74; H10 -3.65 -4.52 2.31; H11 -1.77 -4.28 1.75; O12 -3.41 -2.51 3.76; Pt(s) 0.11 0.30 0.10; Pt(s) 0.49 -2.55 0.06; Pt(s) -2.20 -1.30 0.02; Pt(s) -4.41 -3.07 0.15; Pt(s) -1.84 -4.22 0.12"}}, "run_times": ["a search for a fragment's poses with the learned potential PET-MAD (88 atoms): 958 s on 16 vCPUs (Intel Xeon).", "a search for a step's saddles with the learned potential PET-MAD (88 atoms): 735 s on 16 vCPUs (AMD EPYC).", "rev-vdW-DF2 search for a saddle and its ends in our DFT code, with the learned potential PET-MAD choosing the steps (88 atoms): 937 s on 16 vCPUs (AMD EPYC).", "rev-vdW-DF2 relaxation of a slab in our DFT code (76 atoms): 85 s on 16 vCPUs (Intel Xeon).", "rev-vdW-DF2 single point on a slab in our DFT code, with a search for lower electronic states, 3 runs (76 to 88 atoms): 26 to 505 s each on 16 vCPUs (AMD EPYC).", "r²SCAN+rVV10 single point on a slab in our DFT code, with a search for lower electronic states, 2 runs (76 to 88 atoms): 201 to 252 s each on 16 vCPUs (AMD EPYC).", "optB88-vdW single point on a slab in our DFT code, with a search for lower electronic states, 2 runs (76 to 88 atoms): 106 to 182 s each on 16 vCPUs (AMD EPYC, Intel Xeon).", "RPBE single point on a slab in our DFT code, with a search for lower electronic states, 2 runs (76 to 88 atoms): 68 to 88 s each on 16 vCPUs (AMD EPYC, Intel Xeon).", "searches for saddles and their ends with a learned potential, and not DFT (88 atoms): 43 s on one shared H100.", "rev-vdW-DF2 force constants of an adsorbate by finite differences in our DFT code, 2 runs (88 atoms): 902 to 1,136 s each on 16 vCPUs (AMD EPYC)."]}